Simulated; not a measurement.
{"formula": "C2H2AgClN2S2", "space_group": "P2_12_12_1", "property": "band gap under pressure", "method": {"name": "r²SCAN+rVV10, from cells of slightly less and more volume with the shape and atoms relaxed, at 0 K", "program": "dft", "known_error": "In our tests of r²SCAN on nine mostly stiff crystals without moments, the gap's dE/d ln V was on average 1.0 eV from the measured one and its dE/dP 7 meV per GPa, though a soft crystal's error per GPa can be many times that."}, "notes": ["Its molecules, chains or layers are only weakly bound to one another, so the modulus, and any slope per GPa, is rough.", "The remaining notes are on the crystal's structure and ground state.", "r²SCAN+rVV10 puts Cu's and Ag's filled d levels too high, so such a compound's gap is typically 0.6 to 1.1 eV too narrow, and can close."], "caution": "Some of these results are doubtful; see the notes after them.", "structure": {"cell": {"a": 3.854, "b": 8.415, "c": 18.493}, "sites": [["Ag", "4a", 0.035, 0.0306, 0.1881], ["C", "4a", 0.0315, 0.0264, 0.9415], ["C", "4a", 0.2266, 0.3537, 0.6482], ["N", "4a", 0.0465, 0.8799, 0.962], ["N", "4a", 0.099, 0.2855, 0.5887], ["H", "4a", 0.1313, 0.1227, 0.974], ["H", "4a", 0.0963, 0.1645, 0.58], ["S", "4a", 0.0775, 0.74, 0.2181], ["S", "4a", 0.1583, 0.5565, 0.6422], ["Cl", "4a", 0.0245, 0.4129, 0.9048]], "relaxed_in": "r²SCAN+rVV10", "starting_structure": "a measured one from the Crystallography Open Database"}, "values": {"gap_slope_with_pressure_meV_per_GPa": -81.4, "gap_slope_with_log_volume_eV": 1.56, "least_direct_gap_slope_with_log_volume_eV": 0.17, "hydrostatic_bulk_modulus_GPa": 19.2}, "ground_state": {"method": "r²SCAN+rVV10", "program": "dft", "energy_above_hull_meV_per_atom": 237, "band_gap_eV": 2.63, "magnetic_order": "none"}, "notes_on_the_results": {"notes": ["With 2% less and more volume (steps of 0.02 in ln V), and the shape and atoms relaxed, the pressure changes by +0.41 and −0.36 GPa, which is a bulk modulus of 19.2 GPa. Each 1% of volume changes a by 0.75%, b by 0.18% and c by 0.07%.", "The r²SCAN+rVV10 gap changes by −33 meV when squeezed and by +30 meV when stretched, so dE/d ln V is 1.56 eV and dE/dP is −81.4 meV per GPa.", "The least direct gap changes by −5 meV when squeezed and by +2 meV when stretched, so its dE/d ln V is 0.17 eV and its dE/dP is −9.1 meV per GPa. The two sides differ, so that slope is rough.", "A slope of under 1 eV in the volume is within the method's error, so even its sign is unsure."]}, "run_times": {"this_property": ["r²SCAN+rVV10 relaxation in a fixed cell, 8 runs (40 atoms, 60 k-points): from 18 s (1 step) to 2.1 min (8 steps) on 16 vCPUs, summing to 11 min.", "r²SCAN+rVV10 single point with band energies, 3 runs (40 atoms, 16 k-points, bands at 39 k-points): 17 to 70 s each on 16 vCPUs, summing to 2.1 min.", "Together these used 3.5 vCPU-hours."]}}